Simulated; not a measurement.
{"formula": "TlLuTe2", "space_group": "R-3m", "property": "point defect", "of": {"defect": "Tl vacancy"}, "method": {"name": "HSE06 supercell at one k-point, with the atoms held where r²SCAN+rVV10 left them after a search in PBEsol, and corrected for its size", "program": "VASP 6.6.1, with our DFT code for the band gap and the permittivities, and pydefect 0.10.1 for the correction"}, "notes": ["Charges from +1 to −1 were calculated, in a supercell of 48 atoms whose images lie 12.1 Å apart. There, at one mean-value k-point, away from Γ, VASP relaxed six defect structures with PBEsol, and then, with r²SCAN+rVV10, the best at each charge that the defect held. A relaxation stops, often at its first step in the second functional, once it is predicted to gain under 4 meV more in the first or 8 meV in the second, and that gain is counted. One that runs out of steps may have up to 50 meV left. The size correction (after Kumagai and Oba) uses a static permittivity of 19 to 23 by axis.", "A shallow level's depth isn't the hybrid's own, since the model takes its mass and permittivity from the study in r²SCAN.", "The remaining notes are on the crystal's structure and ground state.", "Without spin–orbit coupling, a narrow gap in r²SCAN+rVV10 of a compound of Sb, Te, Hg or Tl can be too wide as well as too narrow.", "With spin–orbit coupling a gap in r²SCAN+rVV10 is usually too narrow, so it needn't be nearer the real one than the gap without."], "caution": "Some of these results are doubtful; see the notes after them.", "structure": {"cell": {"a": 4.336, "c": 24.289}, "sites": [["Tl", "3a", 0, 0, 0], ["Lu", "3b", 0, 0, 0.5], ["Te", "6c", 0, 0, 0.2369]], "relaxed_in": "r²SCAN+rVV10", "starting_structure": "a calculated one from the Materials Project"}, "values": {"host_band_gap_eV": 0.96, "stable_charges": [0, -1], "transition_levels": [{"charges": "0/-1", "above_valence_band_eV": 0.0, "below_conduction_band_eV": 0.96, "kind": "shallow acceptor"}]}, "ground_state": {"method": "r²SCAN+rVV10", "program": "our DFT code", "energy_above_hull_meV_per_atom": 0, "magnetic_order": "none"}, "notes_on_the_results": {"notes": ["VASP then ran HSE06 on two of the defect's structures and on the perfect cell, with the atoms held. Those are the states that were stable in r²SCAN or might become so, and the hybrid hasn't tested any other charge. The valence-band top is the perfect cell's highest level, moved by r²SCAN's step from its k-point to the true top, and the gap of 1.0 eV is HSE06's by our DFT code. These values leave out spin–orbit coupling, which narrows the ground state's gap by 0.14 eV.", "As the Fermi level rises through the gap, the defect's charge goes from 0 to −1. (0/−1) is shallow: no deeper state of its hole was found, and a hydrogen-like model with a calculated band mass of 0.21 free-electron masses binds it by under 0.01 eV. No positive state was found to be stable in the gap.", "Counting from the valence-band top, the study from r²SCAN+rVV10's energies, in the same gap, has (0/−1) shallow, under 0.01 eV from the valence-band top by a hydrogen-like model.", "At a charge of −1, its 6 nearest Te (at first 3.43 Å away) move by under 0.05 Å on average.", "In HSE06 some of the charge is in a band at a charge of 0, so that state is left out.", "These further numbers aren't settled. A state at a charge of 0 isn't counted, since some of the charge is in a band. If it is counted, then by HSE06's own states, at 0 and −1, (0/−1) lies 0.65 eV inside the valence band. The energy of so spread a hole depends on the cell. At its one k-point, the perfect crystal's highest filled level lies 0.78 eV below the valence-band top, and the hole gains up to 0.08 eV by exchange with itself."], "on_the_method": {"known_error": "This sort of defect wasn't checked systematically, but donors' levels deeper than 0.1 eV were 0.3 eV from measured ones on average, and anion vacancies' 0.5 eV."}}, "run_times": {"this_property": ["Our DFT code, r²SCAN single point, 2 runs (4 atoms): 6 s (81 k-points) and 7 s (338 k-points) on 4 vCPUs.", "Our DFT code, r²SCAN single point with band energies, 2 runs (4 atoms, 196 k-points): 7 s (bands at 14 k-points) and 10 s (bands at 99 k-points) on 4 vCPUs.", "Our DFT code, HSE06 single point with band energies (4 atoms, 108 k-points, bands at 3 k-points): 43 s on 16 vCPUs (Intel Xeon).", "Our DFT code, r²SCAN single point with band energies (4 atoms, 196 k-points, bands at 4 k-points): 11 s on 4 vCPUs (Intel Xeon).", "Our DFT code, r²SCAN DFPT Γ-point phonons, permittivity and Born charges with their ground state (4 atoms, 108 k-points, 256-point k-mesh for the density and further k-points of its own for the field's response): 3.2 min on 4 vCPUs (Intel Xeon).", "pydefect, finite-size charge corrections, 6 runs: 2 s each on 4 vCPUs (AMD EPYC), summing to 12 s.", "Its runs, timed or not, include those on the perfect crystal, and the semilocal search for the defect's structures."]}}